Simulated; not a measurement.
{"stack": "monoclinic HfO₂(001) between Ti₃AlC(001) electrodes", "model": "The clean cell has 276 atoms and an area of 132 Å², with sides of 11.5 and 11.6 Å. It repeats the electrode and the oxide with no vacuum, so it's a shorted capacitor with two interfaces, whose outer planes of metal are 18.8 Å apart. The electrode is 5 atomic planes of cubic antiperovskite Ti₃AlC(001), ending in its planes of Ti and Al, as a stand-in for TiAlC. It's strained by −1.7% and −3.0% in the plane, to fit the oxide, which has r²SCAN's lattice. The oxide has its exact formula, with no further oxygen for the electrode. From interface 1 to 2, its planes of 10 cations have 10, 20, 20, 20, 20, 20 and 10 O atoms before, between and after them. The learned potential PET-MAD annealed its faces from 2200 K, with springs that kept the electrode whole and the layers from mixing. r²SCAN took the lowest of 2 such stacks, tried 14 local disturbances on it (none of the last round lowered it by over 0.06 eV), and relaxed its atoms and period. It is one model, and a real interface has many structures.", "method": "Plane-wave PAW DFT, with waves that fade out about a cutoff of 510 eV and end at 561, a shifted 2×2×1 k-mesh and 0.2 eV of Gaussian smearing, extrapolated to none. The meta-GGA r²SCAN relaxed all the atoms. The screened hybrid HSE06, the meta-GGA LAK and the GGA PBEsol are single points on its structures. Each functional's last run had a search for lower electronic states, and a free spin unless a note says otherwise. A hybrid gives the oxide the widest gap of these, and is the least suited to the metal. The edges of monoclinic HfO₂ are its own crystal's, unstrained, over the whole zone and with r²SCAN's shift from spin–orbit coupling. The edges are lined up by the potential at the oxide's inner atoms, and followed along its slope to 2 Å from the metal's outer plane.", "known_errors": "Against 10 measured barriers for electrons, in stacks with stoichiometric interfaces, HSE06 was 1.34 eV off on average (42% of their size), mostly too low. That failed our check, as it did no better between like cases than predicting no change. Against 8 measured barriers for electrons, in stacks with oxidised interfaces, HSE06 was 0.80 eV off on average (25% of their size), mostly too low. That failed our check, as it did no better between like cases than predicting no change. A defect's shift of the barrier had the measured sign in 9 of 9 cases in HSE06, as a median over sites, though 7 of those medians were under 0.1 eV. No formation energy or size of a shift was checked.", "notes": ["In PBEsol the oxide's inner atoms hold a little charge at the Fermi level, in the tails of the electrode's states or in states of their own.", "With a free spin HSE06 makes a false magnet of this electrode (0.12 μB on its average atom), so its values here have no spin."], "barriers_from_the_fermi_level_eV": {"interface 1": {"electrons": {"HSE06": 0.85, "LAK": 0.69, "r²SCAN": 0.57, "PBEsol": 0.41}, "holes": {"HSE06": 4.83, "LAK": 4.11, "r²SCAN": 4.02, "PBEsol": 3.56}}, "interface 2": {"electrons": {"HSE06": 0.86, "LAK": 0.7, "r²SCAN": 0.58, "PBEsol": 0.41}, "holes": {"HSE06": 4.82, "LAK": 4.1, "r²SCAN": 4.01, "PBEsol": 3.57}}}, "rise_of_an_electron's_energy_towards_interface_2_eV_per_nm": {"HSE06": {"monoclinic HfO₂(001)": 0.0}, "LAK": {"monoclinic HfO₂(001)": 0.01}, "r²SCAN": {"monoclinic HfO₂(001)": 0.01}, "PBEsol": {"monoclinic HfO₂(001)": -0.01}}, "bader_electrons_gained_by_the_electrode_per_nm2_of_interface": {"HSE06": -2.77, "LAK": -2.55, "r²SCAN": -2.74, "PBEsol": -2.82}, "states_at_the_fermi_level_per_eV_and_oxide_atom_by_distance_from_interface_1": {"HSE06": {"3 Å": 0.099, "5 Å": 0.009, "7 Å": 0.0, "9 Å": 0.0, "12 Å": 0.0, "14 Å": 0.013, "16 Å": 0.125}, "LAK": {"3 Å": 0.117, "5 Å": 0.012, "7 Å": 0.0, "9 Å": 0.0, "12 Å": 0.0, "14 Å": 0.011, "16 Å": 0.105}, "r²SCAN": {"3 Å": 0.132, "5 Å": 0.014, "7 Å": 0.0, "9 Å": 0.0, "12 Å": 0.0, "14 Å": 0.014, "16 Å": 0.125}, "PBEsol": {"3 Å": 0.175, "5 Å": 0.021, "7 Å": 0.001, "9 Å": 0.0, "12 Å": 0.002, "14 Å": 0.027, "16 Å": 0.2}}, "atoms_with_over_0.2_muB": {"LAK": {"Ti1": 0.64, "Ti8": -0.54, "Ti12": -0.21, "Ti15": 0.59, "Ti82": 0.23, "Ti84": 0.21, "Ti90": -0.55, "Ti92": 0.49, "Hf110": 0.22, "Hf264": 0.28, "Hf265": -0.29}, "r²SCAN": {"Ti1": 0.66, "Ti8": -0.54, "Ti15": 0.62, "Ti84": 0.3, "Ti90": -0.56, "Ti92": 0.49, "Hf264": 0.27, "Hf265": -0.26}}, "bonds_from_the_electrode_to_the_oxide_in_r²SCAN": {"interface 1": {"Al–Hf": {"per_nm2": 3.0, "mean_angstrom": 3.1}, "Al–O": {"per_nm2": 2.3, "mean_angstrom": 1.91}, "Ti–O": {"per_nm2": 6.8, "mean_angstrom": 2.12}}, "interface 2": {"Al–Hf": {"per_nm2": 2.3, "mean_angstrom": 3.01}, "Al–O": {"per_nm2": 3.0, "mean_angstrom": 1.9}, "Ti–Hf": {"per_nm2": 0.8, "mean_angstrom": 3.27}, "Ti–O": {"per_nm2": 6.0, "mean_angstrom": 2.11}}}, "structure_in_r²SCAN": {"lattice_angstrom": [[11.465, 0.0, 0.0], [0.121, 11.555, 0.0], [-0.17, -0.026, 27.062]], "atoms_angstrom": ["Ti 8.08 0.40 -0.07", "Ti 8.16 5.71 -0.08", "Al 8.29 3.10 0.22", "Ti 5.62 3.12 0.00", "Al 5.27 0.04 0.01", "Ti 2.57 -0.09 -0.13", "Al 8.38 8.84 0.02", "Ti 5.34 8.52 -0.16", "Al 5.44 5.80 0.21", "Ti 2.60 6.08 0.04", "Al 2.58 3.06 -0.11", "Ti -0.42 3.05 -0.10", "Al -0.46 0.04 0.05", "Al 2.54 8.81 0.17", "Ti -0.26 8.75 -0.08", "Al -0.41 5.84 -0.11", "Ti 9.67 1.54 2.05", "C 8.21 0.11 2.03", "Ti 9.72 7.32 1.93", "Ti 9.74 4.49 2.13", "C 8.28 5.89 2.08", "Ti 6.83 4.46 2.23", "Ti 6.75 1.53 2.01", "C 5.38 3.00 2.09", "Ti 3.91 1.58 1.86", "C 2.46 0.12 1.96", "Ti 9.72 10.20 1.98", "Ti 6.87 10.22 1.83", "Ti 6.91 7.37 1.99", "C 5.43 8.77 1.99", "Ti 4.01 7.31 2.13", "Ti 3.92 4.41 2.03", "C 2.54 5.88 2.11", "Ti 1.11 4.43 1.88", "Ti 1.08 1.59 1.83", "C -0.36 3.00 2.05", "Ti 4.04 10.24 2.01", "Ti 1.13 10.24 2.07", "Ti 1.07 7.28 2.05", "C -0.30 8.78 2.02", "Ti 8.12 0.03 4.10", "Ti 8.34 5.98 4.21", "Al 8.25 2.98 4.16", "Ti 5.28 2.91 4.18", "Al 5.34 0.11 4.11", "Ti 2.53 0.22 4.07", "Al 8.30 8.77 4.12", "Ti 5.53 8.85 4.10", "Al 5.41 5.89 4.18", "Ti 2.46 5.78 4.18", "Al 2.51 2.99 4.13", "Ti -0.24 3.04 4.14", "Al -0.39 0.13 4.09", "Al 2.57 8.77 4.11", "Ti -0.38 8.70 4.11", "Al -0.32 5.88 4.17", "Ti 9.67 1.53 6.14", "C 8.21 0.10 6.19", "Ti 9.70 7.35 6.42", "Ti 9.73 4.48 6.27", "C 8.27 5.89 6.38", "Ti 6.84 4.43 6.20", "Ti 6.73 1.48 6.29", "C 5.39 2.98 6.27", "Ti 3.92 1.55 6.38", "C 2.47 0.11 6.16", "Ti 9.71 10.18 6.18", "Ti 6.89 10.21 6.37", "Ti 6.90 7.37 6.30", "C 5.44 8.78 6.18", "Ti 3.99 7.33 6.16", "Ti 3.93 4.41 6.28", "C 2.54 5.89 6.29", "Ti 1.10 4.43 6.45", "Ti 1.10 1.59 6.28", "C -0.36 3.00 6.24", "Ti 4.06 10.27 6.20", "Ti 1.13 10.23 6.04", "Ti 1.07 7.29 6.28", "C -0.30 8.77 6.22", "Ti 8.28 0.17 8.30", "Ti 8.28 5.51 8.54", "Al 8.28 2.92 8.07", "Ti 5.34 3.19 8.35", "Al 5.30 0.07 8.35", "Ti 2.27 -0.01 8.27", "Al 8.41 8.93 8.42", "Ti 5.38 8.61 8.26", "Al 5.40 5.86 8.13", "Ti 2.65 6.16 8.43", "Al 2.59 3.06 8.29", "Ti -0.36 2.75 8.38", "Al -0.43 0.04 8.08", "Al 2.57 8.88 8.03", "Ti -0.15 8.96 8.35", "Al -0.37 5.86 8.26", "O 17.33 19.83 10.14", "O 15.16 14.76 9.91", "O 14.17 23.82 10.02", "O 10.45 17.41 9.96", "O 8.15 12.47 10.16", "O 16.85 23.04 10.30", "O 14.15 18.29 10.46", "O 11.83 13.93 10.34", "O 11.40 20.16 10.27", "O 7.71 16.38 10.53", "Hf 18.00 17.99 10.89", "Hf 15.63 13.11 11.02", "Hf 13.40 20.09 10.87", "Hf 11.06 15.67 10.96", "Hf 8.95 22.47 11.10", "Hf 17.02 21.33 11.38", "Hf 14.79 16.50 11.21", "Hf 12.43 12.19 11.24", "Hf 10.26 18.92 11.35", "Hf 7.89 14.39 11.10", "O 17.40 14.07 11.49", "O 15.07 20.96 11.68", "O 12.81 16.24 11.70", "O 10.51 11.66 11.73", "O 8.24 18.81 11.64", "O 16.68 16.93 12.09", "O 14.32 12.32 12.44", "O 12.15 19.16 12.41", "O 9.74 14.65 12.15", "O 7.46 21.60 12.24", "O 17.43 19.41 12.65", "O 15.12 14.72 12.55", "O 12.82 21.73 12.47", "O 10.52 17.14 12.58", "O 8.22 12.47 12.65", "O 16.68 22.39 13.17", "O 14.46 17.61 13.13", "O 12.06 13.22 13.04", "O 9.83 20.33 12.89", "O 7.50 15.40 13.06", "Hf 17.00 15.10 13.44", "Hf 14.66 22.02 13.53", "Hf 12.46 17.39 13.55", "Hf 10.08 12.79 13.52", "Hf 7.84 19.75 13.49", "Hf 16.12 18.41 13.92", "Hf 13.82 13.78 13.97", "Hf 11.59 20.73 13.89", "Hf 9.20 16.10 13.89", "Hf 7.01 23.07 13.94", "O 17.39 13.29 14.25", "O 15.16 20.18 14.29", "O 12.88 15.56 14.33", "O 10.70 22.56 14.34", "O 8.35 17.95 14.28", "O 17.05 16.71 14.83", "O 14.69 12.07 14.97", "O 12.50 19.03 14.94", "O 10.12 14.44 14.85", "O 7.91 21.36 14.87", "O 17.85 19.30 15.20", "O 15.48 14.67 15.17", "O 13.24 21.59 15.17", "O 10.94 16.98 15.18", "O 8.59 12.36 15.20", "O 17.50 22.77 15.81", "O 15.16 18.13 15.81", "O 12.73 13.46 15.78", "O 10.47 20.37 15.67", "O 8.19 15.82 15.72", "Hf 16.37 12.98 16.14", "Hf 14.16 19.90 16.15", "Hf 11.82 15.29 16.13", "Hf 9.60 22.22 16.12", "Hf 7.27 17.62 16.13", "Hf 17.91 20.92 16.56", "Hf 15.56 16.28 16.55", "Hf 13.22 11.66 16.59", "Hf 11.01 18.61 16.55", "Hf 8.66 14.00 16.53", "O 15.90 20.67 16.90", "O 13.56 16.03 16.90", "O 11.34 22.87 16.95", "O 9.00 18.27 16.96", "O 6.65 13.73 16.89", "O 17.46 16.59 17.50", "O 15.13 11.95 17.55", "O 12.90 18.88 17.54", "O 10.54 14.26 17.47", "O 8.34 21.20 17.52", "O 15.84 14.41 17.77", "O 13.64 21.34 17.83", "O 11.29 16.74 17.80", "O 8.94 12.11 17.78", "O 6.74 19.05 17.81", "O 17.54 21.89 18.42", "O 15.21 17.24 18.44", "O 12.85 12.66 18.41", "O 10.63 19.68 18.36", "O 8.28 15.05 18.35", "Hf 17.74 14.71 18.73", "Hf 15.54 21.63 18.79", "Hf 13.19 17.00 18.77", "Hf 10.83 12.38 18.75", "Hf 8.63 19.34 18.78", "Hf 16.94 18.02 19.19", "Hf 14.60 13.37 19.19", "Hf 12.36 20.31 19.20", "Hf 10.00 15.74 19.16", "Hf 7.81 22.64 19.18", "O 15.94 19.79 19.54", "O 13.59 15.14 19.50", "O 11.48 22.14 19.62", "O 9.18 17.59 19.67", "O 6.75 12.90 19.53", "O 17.86 16.33 20.16", "O 15.49 11.69 20.15", "O 13.26 18.63 20.14", "O 10.89 14.05 20.04", "O 8.71 20.96 20.16", "O 16.28 14.29 20.35", "O 14.05 21.20 20.54", "O 11.73 16.58 20.45", "O 9.38 11.96 20.37", "O 7.14 18.91 20.42", "O 15.96 17.73 21.06", "O 13.55 13.04 21.08", "O 11.27 19.97 21.01", "O 8.91 15.41 20.95", "O 6.77 22.36 21.01", "Hf 17.12 12.57 21.34", "Hf 14.99 19.50 21.44", "Hf 12.59 14.86 21.34", "Hf 10.42 21.84 21.40", "Hf 8.05 17.21 21.44", "Hf 16.44 15.88 21.80", "Hf 14.06 22.78 21.92", "Hf 11.82 18.20 21.82", "Hf 9.36 13.60 21.72", "Hf 7.23 20.55 21.83", "O 16.68 20.29 22.21", "O 14.39 15.51 22.11", "O 12.10 22.45 22.38", "O 9.85 17.52 22.50", "O 7.40 13.19 22.22", "O 15.95 23.14 22.78", "O 13.69 18.41 22.67", "O 11.26 13.83 22.51", "O 9.19 20.78 22.76", "O 6.80 16.19 22.83", "O 16.62 14.01 22.89", "O 14.43 20.89 23.29", "O 12.13 16.28 23.13", "O 9.68 11.78 22.94", "O 7.55 18.75 22.97", "O 16.02 16.87 23.67", "O 13.53 12.27 23.87", "O 11.45 19.32 23.61", "O 8.98 14.70 23.57", "O 6.90 21.63 23.67", "Hf 16.39 21.34 24.11", "Hf 14.07 16.43 23.93", "Hf 11.52 12.40 23.97", "Hf 9.44 18.93 24.06", "Hf 7.10 14.10 24.09", "Hf 17.72 17.73 24.43", "Hf 15.36 13.14 24.32", "Hf 13.20 19.70 24.50", "Hf 10.43 15.86 24.29", "Hf 8.77 22.23 24.38", "O 16.92 19.53 24.87", "O 14.24 14.76 25.02", "O 10.69 22.79 25.31", "O 8.30 17.52 25.01", "O 7.74 12.37 24.96", "O 15.88 23.01 25.41", "O 13.83 17.95 25.18", "O 11.25 14.16 25.05", "O 9.16 20.41 25.42", "O 5.47 13.93 25.31"]}, "run_times": ["relaxation with r²SCAN (276 atoms): 187 s on 16 vCPUs (AMD EPYC).", "single point with r²SCAN, 2 runs (276 atoms): 1,720 to 3,830 s each on 32 vCPUs (AMD EPYC).", "relaxation with r²SCAN (276 atoms): 1,048 s on 32 vCPUs (AMD EPYC).", "single point with HSE06, 2 runs (276 atoms): 100 to 821 s each on one H200.", "single point with LAK (276 atoms): 1,757 s on 32 vCPUs (AMD EPYC).", "single point with PBEsol (276 atoms): 1,761 s on 32 vCPUs (AMD EPYC)."]}